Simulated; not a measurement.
{"material": "amorphous SiO₂/largely crystalline HfO₂ with an oxide layer of 75% Eu and 25% Rb", "family": "dipole layers between amorphous silica and largely crystalline hafnia", "design": {"dopant": "Rb", "codopant": "Eu", "share": 75}, "added_cations_1e14_per_cm2": {"Eu": 5.44, "Rb": 1.81}, "method": "Learned potentials made this structure. NEP89 quenched the two films, and PET-MAD relaxed them, and then, with every mass set to 25 u, melted the middle of the stack at 5000 K, held it at 3200 K for 4.5 ps, cooled it to 1400 K in 9 ps and then to 100 K, and relaxed it. r²SCAN in VASP at 420 eV (PAW, Γ point, dipole correction) then relaxed it for up to 12 steps, towards 0.12 eV/Å. Atoms tagged 0 stayed where the potentials put them, and those tagged 2 moved as one body. A threshold shift is the vacuum step of a blank, which is the same stack with a layer of HfO₂, less this stack's. The learned potential is poor for open 4f shells, so it melted Y in place of Eu, and only the DFT relaxation tells the two apart. There Eu is trivalent, with its 4f electrons held in the core, so their levels are left out of the gap. Our DFT code has no PAW file of Eu, Gd or Yb with 4f in the core, so VASP calculated these cells. The undoped ones are our DFT code's.", "check_against_measurements": "This method missed its check: for six elements, differences between mean shifts were 0.32 V off, where 0.25 was allowed and predicting no change gives 0.44. That supports a large change's direction, and not its size. The other quantities are unchecked. No measured shift was compared for Eu. No measured shift was compared for Rb.", "limits": "There is no silicon channel, gate metal or fixed charge, and the layer was put at the interface by hand. The potentials have no explicit long-range electrostatics. PET-MAD's energies favour large dipoles more than r²SCAN's do, so it probably exaggerates differences between layers. The slab's free faces can set its gap. The melt's height is fixed by an assumed volume for each oxide, which the added thickness mostly repeats.", "note": "This is one small glass. Its step scatters from glass to glass by 0.6 to 1.2 V, depending on the layer, so only the mean of many is a prediction. A state's shares are of its weight inside VASP's PAW spheres, and another division would give other shares.", "zero_of_the_shifts": "The blank only adds HfO₂ to HfO₂, which should shift nothing, yet its vacuum step lies 0.26 ± 0.05 V from that of the stack with no layer, for an unknown cause. So the zero of these shifts is unsure by about that much, and those from the blank were mostly more negative than the measured ones.", "threshold_shift_of_all_cells_V": {"mean": -0.809, "standard_error": 0.083, "cells": 127, "mean_from_the_stack_with_no_layer": -0.547}, "r2SCAN": {"vacuum_step_hafnia_less_silica_eV": -0.375, "slab_gap_eV": 4.551, "highest_filled_state_shares": {"Si": 0.0, "O": 0.93, "Hf": 0.06, "Eu": 0.02, "Rb": 0.0}, "lowest_empty_state_shares": {"Si": 0.0, "O": 0.14, "Hf": 0.85, "Eu": 0.01, "Rb": 0.0}, "threshold_shift_V": -1.538, "largest_force_left_eV_per_angstrom": 0.107, "dopants": {"Eu": {"effective_coordination_number": 5.38, "oxygen_bond_angstrom": 2.315, "share_of_its_oxygens_on_Si": 0.43, "share_of_its_oxygens_on_Hf": 0.57}, "Rb": {"effective_coordination_number": 8.65, "oxygen_bond_angstrom": 3.038, "share_of_its_oxygens_on_Si": 0.62, "share_of_its_oxygens_on_Hf": 0.44}}, "Si_O_Si_bridges": 43, "oxygens_on_one_Si": 10, "O_O_bonds": 0}, "structure_from_the_learned_potentials": {"cell_angstrom": [10.5, 10.5, 29.0], "elements": "Si Si O O O O Si Si O Si Si Si O O Si O O O O O Si Si Si O Si Si O O Si Si O Si O O O O O Si Si O O O O O O O O O O O Si O Si O O O Si O O O Si O O O O O O O O Si Si O O O O O O O O Hf Hf O Hf Hf O O Hf O O Hf Hf O O O Hf O O O O O O O Hf O O Hf Hf Hf Hf O O Hf Hf O O O Hf Hf O O O O O O Hf O O Hf Hf O O O O Hf O O Hf O O O Hf O Hf O O Eu O O Rb O Rb O Eu O O Eu Eu O O Eu O Eu", "tags": "010100010111011111010101011000001110111100011011101101011010000110011010122222112222222112211212121211111112222112212221112122121212211111221111111111111111111111", "positions_angstrom": [[0.085, 1.847, 6.248], [1.036, 8.139, 9.255], [5.733, 1.923, 8.91], [1.482, 2.433, 11.426], [9.48, 2.924, 5.616], [9.494, 8.159, 6.188], [8.336, 3.964, 6.243], [1.023, 8.764, 12.202], [6.788, 7.422, 5.958], [3.121, 2.386, 11.405], [6.863, 1.659, 10.031], [3.391, 0.042, 13.26], [6.843, 3.628, 5.669], [3.538, 6.738, 11.77], [4.932, 7.307, 11.201], [2.512, 5.503, 13.939], [6.018, 6.132, 11.658], [10.026, 9.165, 12.609], [8.656, 5.58, 6.139], [8.124, 7.448, 13.103], [0.212, 9.227, 6.539], [0.472, 3.752, 11.387], [4.4, 2.756, 8.515], [5.536, 3.866, 14.709], [8.275, 7.118, 6.62], [8.693, 7.3, 9.749], [1.36, 8.907, 10.631], [4.267, 8.167, 5.176], [3.259, 9.254, 5.927], [3.869, 7.798, 8.295], [1.657, 8.867, 5.815], [5.261, 3.991, 5.93], [6.532, 0.171, 10.538], [8.388, 6.066, 10.778], [1.201, 7.273, 12.784], [4.216, 2.88, 5.305], [4.425, 9.581, 14.013], [6.987, 9.45, 11.426], [10.175, 4.161, 14.548], [3.642, 2.979, 9.952], [1.594, 2.156, 5.699], [10.28, 0.24, 6.052], [2.362, 7.375, 8.723], [4.777, 7.681, 9.633], [1.996, 9.789, 12.914], [8.092, 7.309, 8.24], [8.355, 1.612, 9.364], [3.706, 0.915, 11.865], [7.634, 4.972, 13.21], [3.715, 9.208, 7.497], [7.639, 6.212, 12.212], [8.047, 8.582, 10.515], [5.203, 6.975, 5.855], [3.666, 3.407, 12.539], [8.313, 3.641, 7.824], [7.648, 9.937, 12.846], [8.715, 8.889, 13.564], [0.012, 2.103, 7.849], [10.297, 7.164, 9.586], [4.516, 6.73, 7.295], [3.172, 1.799, 5.976], [5.078, 5.465, 5.23], [3.427, 1.845, 7.587], [1.469, 5.064, 11.372], [10.039, 3.538, 10.04], [3.462, 0.288, 5.419], [4.916, 3.97, 7.542], [6.768, 2.688, 11.237], [5.654, 8.606, 11.801], [9.313, 2.744, 8.717], [2.218, 6.038, 12.458], [0.502, 9.185, 8.157], [5.442, 1.231, 18.758], [4.271, 4.334, 22.011], [1.795, 2.579, 23.769], [4.604, 6.084, 23.822], [9.853, 2.577, 23.823], [1.795, 6.081, 23.769], [5.374, 7.858, 17.887], [9.474, 6.139, 18.394], [3.161, 9.581, 22.296], [7.044, 9.582, 23.767], [5.749, 7.83, 23.397], [0.497, 4.326, 23.398], [4.271, 0.832, 22.012], [1.743, 7.832, 21.81], [0.496, 7.828, 23.397], [3.574, 6.38, 16.402], [8.256, 9.545, 20.191], [0.499, 0.827, 23.398], [8.412, 9.58, 22.295], [5.828, 9.535, 19.88], [6.102, 7.033, 15.223], [9.523, 0.828, 22.011], [2.549, 0.294, 16.191], [6.994, 7.827, 21.81], [2.988, 7.931, 18.433], [1.795, 9.579, 23.769], [0.364, 6.154, 19.913], [7.045, 6.083, 23.77], [0.109, 4.515, 17.983], [2.878, 9.601, 20.269], [6.951, 4.484, 19.573], [3.577, 2.223, 16.511], [0.585, 0.665, 16.632], [1.476, 7.874, 19.682], [1.415, 4.32, 19.612], [3.16, 6.083, 22.296], [5.746, 0.83, 23.398], [4.603, 9.58, 23.822], [7.041, 2.579, 23.767], [4.582, 8.077, 15.799], [4.278, 9.587, 18.686], [9.854, 6.078, 23.82], [1.744, 4.33, 21.812], [7.907, 4.851, 17.782], [8.41, 2.577, 22.297], [8.411, 6.078, 22.295], [4.601, 2.584, 23.824], [8.243, 7.801, 18.058], [2.896, 2.573, 20.152], [9.01, 9.201, 15.094], [9.521, 4.326, 22.012], [7.83, 2.654, 20.08], [3.161, 2.582, 22.295], [6.993, 0.83, 21.811], [0.429, 9.607, 19.295], [5.746, 4.332, 23.399], [7.238, 0.732, 19.597], [6.991, 4.332, 21.813], [8.236, 6.078, 20.12], [1.744, 0.832, 21.811], [9.522, 7.829, 22.008], [6.926, 7.861, 19.589], [0.356, 7.456, 17.582], [2.314, 8.824, 15.66], [3.995, 2.597, 18.392], [0.436, 2.401, 19.331], [4.272, 7.832, 22.009], [9.853, 9.578, 23.822], [1.461, 0.761, 19.777], [2.891, 6.04, 20.145], [4.101, 6.091, 18.472], [5.327, 4.116, 18.425], [0.969, 3.426, 15.24], [3.22, 3.512, 14.792], [8.906, 3.374, 15.279], [10.067, 5.721, 14.969], [10.401, 1.143, 13.693], [2.796, 0.635, 18.28], [6.446, 0.983, 15.499], [4.452, 9.96, 16.696], [5.787, 3.954, 12.552], [5.71, 6.183, 19.792], [2.851, 1.188, 14.33], [1.452, 6.815, 15.68], [9.946, 2.549, 17.23], [2.807, 4.39, 18.194], [8.403, 0.816, 17.896], [9.603, 9.461, 17.334], [10.233, 3.827, 12.863], [7.176, 5.153, 15.458]]}, "structure_after_r2SCAN": {"cell_angstrom": [10.5, 10.5, 29.0], "elements": "Si Si O O O O Si Si O Si Si Si O O Si O O O O O Si Si Si O Si Si O O Si Si O Si O O O O O Si Si O O O O O O O O O O O Si O Si O O O Si O O O Si O O O O O O O O Si Si O O O O O O O O Hf Hf O Hf Hf O O Hf O O Hf Hf O O O Hf O O O O O O O Hf O O Hf Hf Hf Hf O O Hf Hf O O O Hf Hf O O O O O O Hf O O Hf Hf O O O O Hf O O Hf O O O Hf O Hf O O Eu O O Rb O Rb O Eu O O Eu Eu O O Eu O Eu", "tags": "010100010111011111010101011000001110111100011011101101011010000110011010122222112222222112211212121211111112222112212221112122121212211111221111111111111111111111", "positions_angstrom": [[0.085, 1.847, 6.248], [1.042, 8.142, 9.236], [5.733, 1.923, 8.91], [1.416, 2.488, 11.298], [9.48, 2.924, 5.616], [9.494, 8.159, 6.188], [8.336, 3.964, 6.243], [0.984, 8.829, 12.104], [6.788, 7.422, 5.958], [3.047, 2.452, 11.324], [6.875, 1.569, 9.993], [3.328, 0.129, 13.112], [6.843, 3.628, 5.669], [3.522, 6.752, 11.676], [4.931, 7.316, 11.154], [2.406, 5.556, 13.788], [6.024, 6.14, 11.535], [9.982, 9.22, 12.476], [8.656, 5.58, 6.139], [8.113, 7.477, 12.988], [0.212, 9.227, 6.539], [0.439, 3.826, 11.28], [4.4, 2.756, 8.515], [5.507, 3.896, 14.582], [8.275, 7.118, 6.62], [8.71, 7.281, 9.729], [1.376, 8.985, 10.553], [4.267, 8.167, 5.176], [3.259, 9.254, 5.927], [3.869, 7.798, 8.295], [1.657, 8.867, 5.815], [5.261, 3.991, 5.93], [6.492, 0.051, 10.338], [8.403, 6.03, 10.718], [1.138, 7.316, 12.618], [4.216, 2.88, 5.305], [4.386, 9.692, 13.848], [6.957, 9.426, 11.338], [10.066, 4.22, 14.398], [3.642, 3.073, 9.913], [1.594, 2.156, 5.699], [10.28, 0.24, 6.052], [2.362, 7.375, 8.723], [4.799, 7.728, 9.6], [1.939, 9.848, 12.827], [8.092, 7.309, 8.24], [8.369, 1.581, 9.329], [3.64, 0.971, 11.706], [7.622, 4.978, 13.106], [3.715, 9.208, 7.497], [7.628, 6.222, 12.129], [8.051, 8.551, 10.484], [5.203, 6.975, 5.855], [3.574, 3.468, 12.457], [8.313, 3.641, 7.824], [7.618, 9.986, 12.725], [8.679, 8.93, 13.431], [0.012, 2.103, 7.849], [10.316, 7.162, 9.578], [4.516, 6.73, 7.295], [3.172, 1.799, 5.976], [5.078, 5.465, 5.23], [3.427, 1.845, 7.587], [1.452, 5.116, 11.206], [9.989, 3.604, 9.968], [3.462, 0.288, 5.419], [4.916, 3.97, 7.542], [6.833, 2.47, 11.298], [5.646, 8.594, 11.791], [9.313, 2.744, 8.717], [2.165, 6.088, 12.311], [0.502, 9.185, 8.157], [5.386, 1.214, 18.533], [4.206, 4.35, 21.705], [1.729, 2.594, 23.463], [4.538, 6.099, 23.517], [9.788, 2.592, 23.518], [1.73, 6.097, 23.464], [5.355, 7.87, 17.637], [9.462, 6.128, 18.204], [3.095, 9.596, 21.99], [6.978, 9.598, 23.462], [5.683, 7.845, 23.092], [0.432, 4.342, 23.092], [4.206, 0.847, 21.706], [1.678, 7.847, 21.504], [0.431, 7.843, 23.091], [3.605, 6.342, 16.15], [8.216, 9.545, 19.84], [0.434, 0.842, 23.093], [8.346, 9.595, 21.99], [5.791, 9.524, 19.625], [6.045, 7.134, 14.924], [9.458, 0.844, 21.705], [2.522, 0.316, 15.982], [6.928, 7.843, 21.504], [2.973, 7.924, 18.152], [1.729, 9.595, 23.463], [0.329, 6.152, 19.709], [6.98, 6.098, 23.464], [0.172, 4.599, 17.714], [2.83, 9.611, 19.978], [6.92, 4.471, 19.321], [3.624, 2.155, 16.305], [0.576, 0.696, 16.452], [1.441, 7.884, 19.392], [1.42, 4.348, 19.337], [3.095, 6.099, 21.99], [5.681, 0.845, 23.092], [4.537, 9.596, 23.517], [6.976, 2.595, 23.462], [4.54, 8.117, 15.587], [4.242, 9.599, 18.446], [9.789, 6.093, 23.515], [1.678, 4.346, 21.507], [7.978, 4.75, 17.597], [8.345, 2.593, 21.991], [8.346, 6.094, 21.99], [4.535, 2.599, 23.518], [8.174, 7.699, 17.769], [2.865, 2.596, 19.875], [8.971, 9.243, 14.953], [9.456, 4.341, 21.706], [7.789, 2.652, 19.814], [3.096, 2.598, 21.99], [6.928, 0.845, 21.506], [0.403, 9.636, 19.098], [5.68, 4.347, 23.093], [7.161, 0.74, 19.343], [6.926, 4.347, 21.507], [8.18, 6.08, 19.856], [1.678, 0.848, 21.505], [9.457, 7.844, 21.703], [6.869, 7.85, 19.3], [0.336, 7.496, 17.48], [2.309, 8.833, 15.465], [3.991, 2.595, 18.156], [0.413, 2.457, 19.114], [4.207, 7.848, 21.703], [9.788, 9.593, 23.517], [1.424, 0.792, 19.494], [2.849, 6.04, 19.841], [4.085, 6.087, 18.202], [5.341, 4.098, 18.139], [0.861, 3.506, 15.102], [3.175, 3.622, 14.732], [8.804, 3.374, 15.044], [9.906, 5.766, 14.87], [10.292, 1.222, 13.521], [2.778, 0.646, 18.04], [6.414, 1.057, 15.233], [4.424, 9.98, 16.48], [5.765, 3.921, 12.41], [5.68, 6.172, 19.497], [2.746, 1.27, 14.153], [1.406, 6.818, 15.556], [9.838, 2.61, 17.027], [2.822, 4.382, 17.894], [8.282, 0.866, 17.642], [9.508, 9.498, 17.2], [10.19, 3.936, 12.727], [7.135, 5.232, 15.356]]}, "run_times": ["melt and quench of 2 cells with the learned potential PET-MAD, 64 runs (162 atoms): 2,958 to 5,435 s each on 4 vCPUs (AMD EPYC, Intel Xeon).", "r²SCAN relaxation in VASP, 127 runs (162 atoms): 1,085 to 6,194 s each on 16 vCPUs (AMD EPYC, Intel Xeon).", "HSE06 single point in VASP, 4 runs (162 atoms): 1,265 to 1,934 s each on 16 vCPUs (AMD EPYC, Intel Xeon)."]}